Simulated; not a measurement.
{"formula": "Ag3CrI2F6", "space_group": "C2/m", "property": "magnetic ground state among collinear orders", "method": {"name": "r²SCAN+U (U = 1 eV on Cr)", "program": "dft", "known_error": "On oxides and halides with a U in our tests, it told rightly whether a magnet has a net moment or is an antiferromagnet in 158 of 184, missed measured ordered moments by 0.3 μB on average, and gave an order to 10 of 11 that really have none. Its competing phases and elements may have used any of our builds. Put on one zero, their energies agreed within 0.13 meV per atom in nine of ten, but about one magnetic run in fifty ended in another state."}, "notes": ["The moments are spins alone, and a site's is that within a sphere whose radius is about 0.4 of its atom's shortest bond.", "A label such as Ag2 counts that element's sites, in the structure's order.", "The values with spin–orbit coupling rest on a further run, with no atom moved and the spins started along c. All the others leave it out."], "caution": "Some of these results are doubtful; see the notes after them.", "values": {"magnetic_order": "antiferromagnetic", "kind_of_order_is_decided_in_this_method": true, "net_moment_μB_per_formula_unit": 0.0, "site_moments_μB": {"Ag2": [0.17, -0.17], "Cr": [2.15, -2.15], "I": [0.11, -0.11], "F2": [0.03, -0.03]}, "with_spin_orbit": {"sizes_of_spin_moments_μB": {"Ag": {"from": 0.0, "to": 0.16}, "Cr": 2.16}}, "without_it_on_the_same_k_points": {"sizes_of_spin_moments_μB": {"Ag": {"from": 0.0, "to": 0.17}, "Cr": 2.15}}, "list_of_orders": [{"order": "the ground state's order (spins opposed in all of the Cr–Cr pairs at 5.78 Å, none at 6.29 Å and none at 6.91 Å)", "energy_meV_per_magnetic_atom": -37}, {"order": "spins opposed in none of the Cr–Cr pairs at 5.78 Å, all at 6.29 Å and half at 6.91 Å", "energy_meV_per_magnetic_atom": -6.5}, {"order": "spins opposed in all of the Cr–Cr pairs at 5.78 Å, all at 6.29 Å and half at 6.91 Å", "energy_meV_per_magnetic_atom": -4.3}, {"order": "spins opposed in all of the Cr–Cr pairs at 5.78 Å, none at 6.29 Å and all at 6.91 Å", "energy_meV_per_magnetic_atom": -3.7}, {"order": "parallel spins", "energy_meV_per_magnetic_atom": 0}]}, "structure": {"cell": {"a": 12.132, "b": 6.369, "c": 5.863, "beta": 94.14}, "sites": [["Ag", "2a", 0, 0, 0], ["Ag", "4f", 0.25, 0.25, 0.5], ["Cr", "2d", 0, 0.5, 0.5], ["I", "4i", 0.2073, 0, 0.8649], ["F", "4i", 0.3713, 0, 0.3071], ["F", "8j", 0.0683, 0.287, 0.3336]], "relaxed_in": "r²SCAN+U (U = 1 eV on Cr)", "starting_structure": "a calculated one from the Alexandria database"}, "ground_state": {"method": "r²SCAN+U", "program": "dft", "energy_above_hull_meV_per_atom": 94}, "notes_on_the_results": {"notes": ["By their coarse meshes of k-points, the list's energies can be several meV off.", "Spins are opposed in all of the Cr–Cr pairs at 5.86 Å and in none at 6.37 Å. The spins form alternating (001) layers, 5.8 Å apart.", "This is the lowest state found from 13 collinear starts. The list's distances and energies, per Cr, are from rougher runs with fewer k-points, on the structure relaxed from parallel spins. With the two compared states relaxed and with the full k-points, this state lies 47 meV per Cr below parallel spins. The list leaves out further states, from +9.0 up.", "The electrons with a U may settle in several states, and this is the lowest that a search found in this cell.", "The crystal comes out as a metal with its U, which suits insulators: a U favours moments, and an order of charges or orbitals that would open a gap can be missed.", "Spin–orbit coupling takes the ground state's density of states at the Fermi level from 0.13 to 0.07 per eV per atom."]}}